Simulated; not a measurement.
{"formula": "Sr2MgIn8", "space_group": "P4/mmm", "property": "plasma frequency and Fermi velocity", "method": {"name": "r²SCAN", "program": "The DFT code and BoltzTraP2 26.3.1", "known_error": "In our tests on 28 metals, its plasma frequencies missed the measured ones by 13% in the median and were mostly too high, most of all in the magnets Fe and FeSn, at 1.7 and 2.6 times the measured."}, "notes": ["BoltzTraP2 interpolated the bands from 1155 irreducible k-points. The sums over the Fermi surface are at 300 K, without spin–orbit coupling. The plasma frequency is Drude's, unscreened. All electrons are taken to have one mean free path λ, which isn't calculated. Correlations that make electrons heavier are left out."], "structure": {"cell": {"a": 4.974, "c": 12.362}, "sites": [["Sr", "2g", 0, 0, 0.3127], ["Mg", "1a", 0, 0, 0], ["In", "2e", 0, 0.5, 0.5], ["In", "2h", 0.5, 0.5, 0.3009], ["In", "4i", 0, 0.5, 0.1294]], "relaxed_in": "r²SCAN", "starting_structure": "a calculated one from the Alexandria database"}, "values": {"plasma_frequency_eV": 5.36, "rms_fermi_velocity_1e5_m_per_s": 8.51, "resistivity_times_mean_free_path_1e-16_ohm_m2": 15.4, "lowest_plasma_frequency_eV": 5.34, "highest_plasma_frequency_eV": 5.39, "resistivity_times_mean_free_path_along_best_axis_1e-16_ohm_m2": 14.5, "resistivity_times_mean_free_path_along_worst_axis_1e-16_ohm_m2": 15.9}, "ground_state": {"method": "r²SCAN", "program": "dft", "energy_above_hull_meV_per_atom": 93, "magnetic_order": "none"}, "notes_on_the_results": {"notes": ["The plasma frequency is 5.34 eV in the ab plane and 5.39 along c, with a root mean square of 5.36. On their own k-mesh, these sums have 0.42 states per eV and atom at the Fermi level.", "The resistivity times λ is 15.9 × 10⁻¹⁶ Ω m² in the ab plane and 14.5 along c, with a harmonic mean of 15.4."]}, "run_times": {"this_property": ["r²SCAN single point with band energies (11 atoms, 144 k-points, bands at 40 k-points): 22 s on 4 vCPUs (AMD EPYC).", "r²SCAN single point with band energies, 8 runs (11 atoms, 144 k-points): from 11 s (bands at 84 k-points) to 40 s (bands at 1,155 k-points) on 16 vCPUs (AMD EPYC), summing to 3.5 min.", "BoltzTraP2, band interpolation and Boltzmann transport, 5 runs (11 atoms, 7 bands): from 7 s (84 irreducible k-points) to 21 s (1,155 irreducible k-points) on 4 vCPUs (AMD EPYC), summing to 56 s.", "Together these used 61 vCPU-minutes."]}}